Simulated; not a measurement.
{"formula": "CsAuNpTe3", "space_group": "Cmcm", "property": "magnetic ground state among collinear orders", "method": {"name": "r²SCAN+rVV10", "program": "dft", "known_error": "On compounds of Ce, Yb and the actinides in our tests, it told rightly whether a magnet has a net moment or is an antiferromagnet in 29 of 41, and gave moments to 30 of 43 that have no magnetic order."}, "notes": ["The moments are spins alone, and a site's is that within a sphere whose radius is about 0.4 of its atom's shortest bond.", "The values with spin–orbit coupling rest on a further run, with no atom moved and the spins started along c. All the others leave it out. A small change in an actinide's spin doesn't show that the coupling matters little.", "A partly filled 5f shell has several states in r²SCAN, and a calculation can end in one that is up to 0.1 eV per atom above the lowest, with another gap and another ranking of the magnetic orders.", "The moments on neptunium are the spins alone, without the orbital moment, which opposes the spin and is usually as large or larger. The real moments on neptunium, and their order, may be quite different, or they may vanish.", "With moments on an open 5f shell, the gap in r²SCAN+rVV10 was typically one to two thirds of HSE06's in our tests, both without spin–orbit coupling, which may narrow them."], "caution": "Some of these results are doubtful; see the notes after them.", "values": {"magnetic_order": "antiferromagnetic", "kind_of_order_is_decided_in_this_method": false, "net_moment_μB_per_formula_unit": 0.0, "site_moments_μB": {"Np": [3.36, -3.36]}, "with_spin_orbit": {"sizes_of_spin_moments_μB": {"Np": 3.18}}, "without_it_on_the_same_k_points": {"sizes_of_spin_moments_μB": {"Np": 3.36}}, "list_of_orders": [{"order": "the ground state's order (spins opposed in all of the Np–Np pairs at 4.42 Å, all at 5.69 Å and half at 8.64 Å)", "energy_meV_per_magnetic_atom": -186}, {"order": "spins opposed in all of the Np–Np pairs at 4.42 Å, half at 5.69 Å and half at 8.64 Å", "energy_meV_per_magnetic_atom": -186}, {"order": "spins opposed in all of the Np–Np pairs at 4.42 Å, none at 5.69 Å and half at 8.64 Å", "energy_meV_per_magnetic_atom": -185}, {"order": "spins opposed in none of the Np–Np pairs at 4.42 Å, none at 5.69 Å and all at 8.64 Å", "energy_meV_per_magnetic_atom": -184}, {"order": "parallel spins", "energy_meV_per_magnetic_atom": 0}]}, "structure": {"cell": {"a": 4.411, "b": 16.692, "c": 11.406}, "sites": [["Cs", "4c", 0, 0.2502, 0.25], ["Au", "4c", 0, 0.5385, 0.25], ["Np", "4a", 0, 0, 0], ["Te", "4c", 0, 0.9362, 0.25], ["Te", "8f", 0, 0.3747, 0.5464]], "relaxed_in": "r²SCAN+rVV10", "starting_structure": "a calculated one from the Open Quantum Materials Database"}, "ground_state": {"method": "r²SCAN+rVV10", "program": "dft", "energy_above_hull_meV_per_atom": 0}, "notes_on_the_results": {"notes": ["By their coarse meshes of k-points, the list's energies can be several meV off.", "The magnetic order is undecided, since the states that were compared may fill their orbitals differently. The values are for the one that ends lowest. Spins are opposed in all of the Np–Np pairs at 4.41 Å and in all at 5.70 Å. The spins form alternating (112) layers, 3.4 Å apart.", "This is the lowest state, but for one that is told of below, found from nine collinear starts. The list's distances and energies, per Np, are from rougher runs with fewer k-points, on the structure relaxed from parallel spins. With the two compared states relaxed and with the full k-points, this state lies 55 meV per Np below parallel spins. In rougher runs, whose k-points may differ, another magnetic order lies only 1.3 meV per Np above the one that is given, and has a gap in r²SCAN+rVV10 that is about 0.3 eV narrower. The list leaves out further states, from −181 up. In the list, the state at 0 is a metal.", "An earlier run with moments ended about 21 meV per atom below the ground state that is given, in a state of the electrons that the final runs didn't find again. So the crystal's energy is probably too high by about that, and the differences between its magnetic orders are in doubt.", "The list's differences are far larger than the final runs', so its states probably have other fillings of the orbitals, and those differences aren't couplings of the spins.", "The ground state's band edges weren't searched for again with spin–orbit coupling, so its gap with that may be too wide."]}}